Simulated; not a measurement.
{"formula": "RbNa7Co2O6", "space_group": "C2/m", "property": "relaxed structure and formation energy", "method": {"name": "r²SCAN", "program": "dft", "known_error": "On oxides and halides in our tests, it missed measured formation enthalpies by 0.07 eV per atom and volumes by 1% on average."}, "notes": ["A learned potential took the relaxation's first steps, and DFT finished it. No distortion of lower symmetry was looked for, except any that an order of spins or orbitals brings, so the crystal may be unstable against one.", "The hull is built from a list of measured and predicted phases of these elements, in the same method. Most of those were relaxed by a learned potential and then loosely by DFT, which in a few left the potential's cell as it was.", "In our tests the cohesive energies of 22 transition metals missed by 0.4 eV per atom on average, and a compound carries its elements' errors in proportion.", "A label such as Na1 counts that element's sites, in the structure's order.", "Our list of phases has no other structure of this formula, so none was compared.", "Its gap is called direct or indirect in the zone of the magnetic cell, which is twice as large as the crystal's primitive cell and folds its bands.", "r²SCAN can choose the wrong magnetic order, or give one to a crystal that really has none."], "caution": "Some of these results are doubtful; see the notes after them.", "values": {"formation_energy_eV_per_atom": -1.387, "energy_above_hull_meV_per_atom": 0, "cohesive_energy_eV_per_atom": 3.56, "band_gap_eV": 1.22, "gap_is_direct": false, "least_direct_gap_eV": 1.24, "density_g_per_cm3": 3.08, "volume_Å3_per_atom": 15.49, "magnetic_order": "antiferromagnetic", "kind_of_order_is_decided_in_this_method": true, "net_moment_μB_per_formula_unit": 0.0, "dimensions_of_bonding": 3, "is_polar": false, "nearest_neighbours_Å": {"Co–O": 1.81, "Na–O": 2.23, "Rb–Na": 3.09}, "neighbours": {"Rb": "8 Na (2 at 3.09, 2 at 3.37 and 4 at 3.47 Å), 6 O (4 at 3.18 and 2 at 3.50 Å) and 4 Co at 3.45 Å [4 more O at 3.77 Å]", "Na1": "4 O (2 at 2.23 and 2 at 2.53 Å, the nearest two 180° apart) [NaO₄ square, uneven bonds, angles 78 to 102°]", "Na2": "4 O (3 at 2.29 and 1 at 2.54 Å), 4 Na (2 at 2.92 and 2 at 3.00 Å), 3 Co (1 at 2.93 and 2 at 3.29 Å) and 1 Rb at 3.37 Å", "Na3": "4 O (2 at 2.28, 1 at 2.30 and 1 at 2.44 Å) [NaO₄, with angles of 98, 100, 102 and 150°]", "Na4": "4 O (1 at 2.30, 1 at 2.31 and 2 at 2.37 Å), 5 Na (2 at 3.00, 2 at 3.19 and 1 at 3.21 Å), 3 Rb (1 at 3.09 and 2 at 3.47 Å) and 2 Co at 3.31 Å", "Co": "3 O (1 at 1.81, 1 at 1.82 and 1 at 1.91 Å), 8 Na at 2.93 to 3.31 Å and 2 Rb at 3.45 Å", "O1": "1 Co at 1.81 Å, 4 Na (1 at 2.30, 2 at 2.37 and 1 at 2.54 Å) and 3 Rb (2 at 3.18 and 1 at 3.50 Å)", "O2 and O3": "1 Co at 1.82 to 1.91 Å and 5 Na at 2.23 to 2.53 Å"}, "lowest_mixture_of_other_formulas": [{"formula": "Na4CoO3", "space_group": "Cc", "share_of_atoms": 0.5, "formation_energy_eV_per_atom": -1.387}, {"formula": "Rb2Na4Co2O5", "space_group": "P4_2/mnm", "share_of_atoms": 0.406, "formation_energy_eV_per_atom": -1.384, "structure_is_from": "the Materials Project"}, {"formula": "Na2O", "space_group": "Fm-3m", "share_of_atoms": 0.094, "formation_energy_eV_per_atom": -1.356, "structure_is_from": "the Materials Project"}], "energy_above_that_mixture_meV_per_atom": -4}, "measured": ["Measured at an unlisted temperature: a = 10.847 Å, b = 4.376 Å, c = 10.720 Å and β = 91.04° (Birx and Hoppe, Zeitschrift für anorganische und allgemeine Chemie 588, 7, 1990; COD 1539760). The relaxed volume is 2.6% smaller. In the measured cell, the relaxed fractional coordinates put every atom within 0.08 Å of its measured place.", "Measured: volume 15.90 Å³/atom (diffraction)."], "structure": {"cell": {"a": 10.603, "b": 4.408, "c": 10.611, "beta": 91.56}, "sites": [["Rb", "2a", 0, 0, 0], ["Na", "2d", 0, 0.5, 0.5], ["Na", "4i", 0.1408, 0, 0.7193], ["Na", "4i", 0.2326, 0, 0.4056], ["Na", "4i", 0.2738, 0, 0.1066], ["Co", "4i", 0.4153, 0, 0.7626], ["O", "4i", 0.3095, 0, 0.8934], ["O", "4i", 0.3213, 0, 0.6062], ["O", "4i", 0.4181, 0, 0.2736]], "relaxed_in": "r²SCAN", "before_relaxation": {"source": "a measured one from the Crystallography Open Database", "space_group": "C2/m", "cell": {"a": 10.847, "b": 4.376, "c": 10.72, "beta": 91.04}, "sites": [["Rb", "2a", 0, 0, 0], ["Na", "2d", 0, 0.5, 0.5], ["Na", "4i", 0.1469, 0, 0.7227], ["Na", "4i", 0.2352, 0, 0.4066], ["Na", "4i", 0.2728, 0, 0.1033], ["Co", "4i", 0.4167, 0, 0.7589], ["O", "4i", 0.3158, 0, 0.8931], ["O", "4i", 0.3245, 0, 0.6058], ["O", "4i", 0.417, 0, 0.2677]]}}, "notes_on_the_results": {"notes": ["The formation energy is relative to bcc Rb, bcc Na, ferromagnetic fcc Co (lower in r²SCAN than its usual form) and O₂ molecules.", "The relaxed crystal is itself among the listed phases, one from the Materials Project, and the Materials Project or the COD lists a sample in its space group.", "Without a U, the gap in r²SCAN of a compound with moments on an open d shell can be several times too narrow."]}, "run_times": {"relaxation_and_ground_state": ["r²SCAN single point, 2 runs (16 atoms): 11 s (80 k-points, light settings) and 47 s (48 k-points, spin-polarised) on 4 vCPUs.", "r²SCAN single point, 18 runs (spin-polarised): from 8 s (16 atoms, 80 k-points, light settings) to 63 s (32 atoms, 90 k-points) on 16 vCPUs, summing to 8.9 min.", "r²SCAN relaxation (16 atoms, 80 k-points, spin-polarised, 7 steps): 54 s on 16 vCPUs (AMD EPYC).", "r²SCAN single point with band energies, 2 runs (32 atoms, 90 k-points, spin-polarised): 99 s (bands at 29 k-points) and 1.8 min (bands at 116 k-points) on 16 vCPUs (AMD EPYC).", "Together these used 3.6 vCPU-hours."]}}